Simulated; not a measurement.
{"formula": "HgO2", "space_group": "C2/m", "property": "effective masses", "method": {"name": "r²SCAN+rVV10 without spin–orbit coupling or phonons, as the bare bands' conductivity masses, averaged over each edge's carriers at 300 K", "program": "The DFT code and BoltzTraP2 26.3.1"}, "notes": ["A carrier's mass is the harmonic mean over directions.", "The distance to the next band is the least at one k-point, among the states within 0.1 eV of the edge.", "Spin–orbit coupling on its heavy atoms can change the masses markedly.", "Coordinates of k are in the reciprocal axes of the conventional cell.", "The remaining notes are on the crystal's structure and ground state.", "A real form can lie above another if it is made at high pressure or temperature. DFT can also misrank two forms, as r²SCAN puts rutile above anatase, and hcp Co above bcc."], "caution": "Some of these results are doubtful; see the notes after them.", "values": {"electron_mass_mₑ": 0.6, "electron_masses_by_direction_mₑ": {"at 14° from the normal to the bc plane": 0.37, "at 14° from c": 0.75, "along b": 1.0}, "electron_density_of_states_mass_mₑ": 1.0, "effective_density_of_conduction_states_at_300_K_per_cm3": 2.6e+19, "conduction_bottom_at": "near k = (0.1, 0, −0.4)", "distance_to_the_next_conduction_band_eV": 3.04, "hole_mass_mₑ": 1.0, "hole_masses_by_direction_mₑ": {"along b": 0.63, "at 10° from [101]": 0.89, "at 2° from [10−1]": 6.0}, "hole_density_of_states_mass_mₑ": 2.6, "effective_density_of_valence_states_at_300_K_per_cm3": 1e+20, "valence_top_at": "zone-boundary point k = (0.5, 0.5, −0.5)", "distance_to_the_next_valence_band_eV": 2.59}, "structure": {"cell": {"a": 4.685, "b": 4.915, "c": 4.093, "beta": 115.03}, "sites": [["Hg", "2a", 0, 0, 0], ["O", "4i", 0.4796, 0, 0.313]], "relaxed_in": "r²SCAN+rVV10", "starting_structure": "a measured one from the Crystallography Open Database"}, "ground_state": {"method": "r²SCAN+rVV10", "program": "dft", "energy_above_hull_meV_per_atom": 320, "magnetic_order": "none"}, "notes_on_the_results": {"notes": ["The gap of these bands, 0.71 eV, is well under HSE06's with spin–orbit coupling, 1.85, so their edges may be other states than the real ones, or have other shapes.", "The remaining notes are on the crystal's structure and ground state.", "The crystal's relaxation moved far from the starting structure.", "Its cell's c ends 16% longer than in the measured structure from which it began, which is beyond the usual error.", "Another structure of this formula, a measured one (COD 1539442) in space group Pbca, lies 18 meV per atom below the crystal.", "At its size, the gap in r²SCAN+rVV10 is typically 20 to 40% too narrow, by our tests, and can be under half the real one."], "on_the_method": {"known_error": "These bands' gap is far from HSE06's, which our tests don't cover, and a light band's mass can then be off by a factor of two or more."}}, "run_times": {"this_property": ["r²SCAN+rVV10 single point with band energies, 6 runs (3 atoms, 567 k-points): from 9 s (bands at 355 k-points) to 11 s (bands at 320 k-points) on 4 vCPUs (Intel Xeon), summing to 60 s.", "BoltzTraP2, band interpolation and Boltzmann transport (3 atoms, 2 bands, 856 irreducible k-points): 24 s on 4 vCPUs (Intel Xeon).", "Together these used 5.6 vCPU-minutes."]}}